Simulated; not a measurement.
{"formula": "Eu2W3O12", "space_group": "C2/c", "property": "effective masses", "method": {"name": "r²SCAN without spin–orbit coupling or phonons, as the bare bands' conductivity masses, averaged over each edge's carriers at 300 K", "program": "The DFT code and BoltzTraP2 26.3.1"}, "notes": ["A carrier's mass is the harmonic mean over directions.", "The distance to the next band is the least at one k-point, among the states within 0.1 eV of the edge.", "A density-of-states mass is that of one band with both spins which would hold as many carriers.", "Spin–orbit coupling on its heavy atoms can change the masses markedly.", "The moments are held in their order, which a real crystal may have lost at 300 K. Another order, even of nearly the same energy, can halve or double a heavy mass.", "Values are capped at 50 mₑ. A heavier mass is only rough, and the interpolation's noise can make it far too light.", "Coordinates of k are in the reciprocal axes of the conventional cell.", "The remaining notes are on the crystal's structure and ground state.", "r²SCAN puts Eu's filled 4f levels too high, which narrows the gap of a compound of divalent Eu or closes it, and its volume can be 5% too small. It also binds trivalent Eu too weakly, by about 0.6 eV for each Eu atom beyond its usual error, in our test against measurement.", "Beside the open 4f shell of trivalent Ce, Eu or Yb, the gap in r²SCAN usually opens at the 4f levels, and was 4 to 8 times too narrow in our tests on five oxides.", "r²SCAN can choose the wrong magnetic order, or give one to a crystal that really has none."], "caution": "Some of these results are doubtful; see the notes after them.", "structure": {"cell": {"a": 7.68, "b": 11.411, "c": 11.499, "beta": 109.36}, "sites": [["Eu", "8f", 0.1642, 0.1234, 0.0926], ["W", "4e", 0, 0.8679, 0.25], ["W", "8f", 0.1458, 0.3926, 0.5542], ["O", "8f", 0.0552, 0.2833, 0.444], ["O", "8f", 0.0568, 0.4642, 0.9204], ["O", "8f", 0.1256, 0.2106, 0.8896], ["O", "8f", 0.1375, 0.0453, 0.456], ["O", "8f", 0.1675, 0.0424, 0.7209], ["O", "8f", 0.2262, 0.3183, 0.6986]], "relaxed_in": "r²SCAN", "starting_structure": "a measured one from the Crystallography Open Database"}, "values": {"electron_mass_mₑ": "over 50", "electron_masses_by_direction_mₑ": {"at 11° from a": 31, "at 11° from the normal to the ab plane": "over 50", "along b": "over 50"}, "electron_density_of_states_mass_mₑ": 18, "effective_density_of_conduction_states_at_300_K_per_cm3": 1.9e+21, "conduction_bottom_at": "near k = (0.43, 0, −0.47)", "distance_to_the_next_conduction_band_of_its_spin_eV": 0.0, "distance_to_the_conduction_bottom_of_the_other_spin_eV": 3.56, "hole_mass_mₑ": 13, "hole_masses_by_direction_mₑ": {"at 16° from [10−1]": 8.8, "at 8° from [101]": 13, "along b": 24}, "hole_density_of_states_mass_mₑ": 8.7, "effective_density_of_valence_states_at_300_K_per_cm3": 6.4e+20, "valence_top_at": "near k = (0.67, 0, −0.11)", "distance_to_the_next_valence_band_of_its_spin_eV": 0.0, "distance_to_the_valence_top_of_the_other_spin_eV": 0.17}, "ground_state": {"method": "r²SCAN", "program": "dft", "energy_above_hull_meV_per_atom": 0, "magnetic_order": "ferromagnetic", "kind_of_order_is_decided_in_this_method": false}, "notes_on_the_results": {"notes": ["Electrons, whose edge lies at a point near k = (0.43, 0, −0.47): 31.4 mₑ at 11° from a, 90 at 11° from the normal to the ab plane and 340 along b, with a harmonic mean of 65. Their density-of-states mass, that of one band with both spins which would hold as many carriers as all their valleys do, is 18.1 mₑ. At the edge's own wavevector, the next band of its spin lies 0.02 eV higher. Among the states within 0.1 eV of the edge, that vertical distance falls to zero. The other spin's edge lies about 3.56 eV higher.", "HSE06 puts the conduction bottom at zone-boundary point k = (0.5, 0.5, −0.5), so the electrons' masses may differ from these.", "HSE06 puts the valence top at zone-boundary point k = (0, 1, 0), so the holes' masses may differ from these.", "The gap of these bands, 0.63 eV, is well under HSE06's, 3.29, so their edges may be other states than the real ones, or have other shapes.", "The remaining notes are on the crystal's structure and ground state.", "Its Eu has a moment of about 6 μB, which marks it as trivalent, or nearly so. The real trivalent ion has no moment in its ground state, since its orbital moment, which is left out here, cancels its spin. r²SCAN also puts its one empty majority-spin 4f level at or just above the Fermi level, which closes any real gap or makes it far too narrow.", "The magnetic order is undecided, since the lowest states are too close to rank with confidence."], "on_the_method": {"known_error": "We have no test on magnets or on bands as narrow as its electrons' and holes', whose masses depend strongly on the functional, and whose real carriers often hop as small polarons."}}, "run_times": {"this_property": ["r²SCAN single point with band energies, 9 runs (34 atoms, 96 k-points, spin-polarised): from 37 s (bands at 2 k-points) to 2.4 min (bands at 160 k-points) on 16 vCPUs (AMD EPYC), summing to 15 min.", "BoltzTraP2, band interpolation and Boltzmann transport (34 atoms, 28 bands, 360 irreducible k-points): 8 s on 4 vCPUs (AMD EPYC).", "Together these used 4.0 vCPU-hours."]}}